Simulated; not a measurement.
{"formula": "Li9NS3", "space_group": "Pm-3m", "property": "large polarons", "method": {"name": "r²SCAN, by Fröhlich's model and Feynman's solution of it, from the band masses, the Born charges and the vibrations at Γ", "program": "dft", "known_error": "In our tests on six simple semiconductors and halides, the electrons' coupling lay within 20% of the value that follows from measurements in five (listed by Devreese, arXiv:cond-mat/0004497) and was half of it in CuCl (whose measured phonon we took from memory), and holes, edges of d or f bands and compounds of Pb, Bi or Po weren't tested."}, "notes": ["Masses are in electron masses, at the polar phonons' energy from each band edge, and α is the Fröhlich coupling. The model leaves out short-range forces, which can trap a carrier whatever its α.", "The remaining notes are on the crystal's structure and ground state.", "The gap in r²SCAN is typically 20 to 30% too narrow, by our tests."], "values": {"electron_frohlich_coupling": 1.58, "electron_polaron_binding_meV": 84, "electron_polaron_mass_m_e": 0.51, "hole_frohlich_coupling": 3.45, "hole_polaron_binding_meV": 189, "hole_polaron_mass_m_e": 4.3, "mean_longitudinal_polar_phonon_meV": 52}, "structure": {"cell": {"a": 5.484}, "sites": [["Li", "1a", 0, 0, 0], ["Li", "8g", 0.2835, 0.2835, 0.2835], ["N", "1b", 0.5, 0.5, 0.5], ["S", "3d", 0.5, 0, 0]], "relaxed_in": "r²SCAN", "starting_structure": "a calculated one from the Materials Project"}, "ground_state": {"method": "r²SCAN", "program": "dft", "energy_above_hull_meV_per_atom": 6, "magnetic_order": "none"}, "notes_on_the_results": {"notes": ["ε∞ is 4.10 and ε₀ is 11.3, and 1/ε∞ − 1/ε₀, as a mean over directions, is 0.155. The longitudinal polar modes that screen most lie between 25 and 69 meV.", "Electrons, at Γ: the conductivity mass is 0.38, and α uses ⟨√m⟩² = 0.38, over 2 bands. Summed over the polar modes, α is 1.58, and with a mean phonon of 52 meV the length √(ħ/2mω) is 13.8 Å. The polaron is bound by 84.0 meV, and its mass is 0.51. The bands' mixing, which is left out, would make the polaron heavier.", "Holes, at Γ: the conductivity mass is 1.9, and α uses ⟨√m⟩² = 1.8, over 3 bands. Summed over the polar modes, α is 3.45, and with a mean phonon of 52 meV the length √(ħ/2mω) is 6.3 Å. The polaron is bound by 189 meV, and its mass is 4.3. The bands' mixing, which is left out, would make the polaron heavier. By direction and band, the masses run from about 0.51 to 5.8 or more, so one mass stands for them only roughly. Another valley at R, 0.08 eV further from the gap, is left out."]}, "run_times": {"this_property": ["r²SCAN DFPT Γ-point phonons, permittivity and Born charges with their ground state (13 atoms, 5×5×5 k-mesh, further k-points of its own for the field's response): 16 s on 16 vCPUs (AMD EPYC).", "r²SCAN single point with band energies, 4 runs (13 atoms, 54 k-points): from 3 s (bands at 9 k-points) to 9 s (bands at 49 k-points) on 4 vCPUs, summing to 22 s.", "Together these used 5.7 vCPU-minutes."]}}